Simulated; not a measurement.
{"formula": "BaCoRhP2", "space_group": "I-4m2", "property": "magnetic ground state among collinear orders", "method": {"name": "r²SCAN", "program": "dft", "known_error": "On metals of V to Ni other than oxides and halides in our tests, it told rightly whether a magnet has a net moment or is an antiferromagnet in 82 of 96, made strong magnets' net moments 14% too large on average, and gave moments to 13 of 22 that have no magnetic order. Its competing phases and elements may have used any of our builds. Put on one zero, their energies agreed within 0.13 meV per atom in nine of ten, but about one magnetic run in fifty ended in another state."}, "notes": ["The moments are spins alone, and a site's is that within a sphere whose radius is about 0.4 of its atom's shortest bond.", "r²SCAN puts the magnetic metals Cr, Fe and Co too low in energy beside many of their compounds, so one that has been made can seem unstable, most of all where that element is among its competing phases.", "Plain r²SCAN's moments in the antiferromagnetic metals that we tested were about right where the measured ones are large, but 1 to 2 μB too high where those are about 2 μB or less. Plain r²SCAN also gives moments, small or large, to many metals that have no magnetic order."], "caution": "Some of these results are doubtful; see the notes after them.", "values": {"magnetic_order": "antiferromagnetic", "kind_of_order_is_decided_in_this_method": true, "net_moment_μB_per_formula_unit": 0.0, "site_moments_μB": {"Co": [1.14, -1.14]}, "list_of_orders": [{"order": "the ground state's order (spins opposed in all of the Co–Co pairs at 3.92 Å and half at 6.80 Å)", "energy_meV_per_magnetic_atom": -39}, {"order": "spins opposed in none of the Co–Co pairs at 3.92 Å and all at 6.80 Å (0.8 μB on Co)", "energy_meV_per_magnetic_atom": -0.3}, {"order": "parallel spins (0.9 μB on Co)", "energy_meV_per_magnetic_atom": 0}, {"order": "spins opposed in half of the Co–Co pairs at 3.92 Å and half at 6.80 Å (0.9 μB on Co)", "energy_meV_per_magnetic_atom": 86}]}, "structure": {"cell": {"a": 3.922, "c": 12.451}, "sites": [["Ba", "2a", 0, 0, 0], ["Co", "2c", 0, 0.5, 0.25], ["Rh", "2d", 0, 0.5, 0.75], ["P", "4e", 0, 0, 0.3442]], "relaxed_in": "r²SCAN", "starting_structure": "a calculated one from the Alexandria database"}, "ground_state": {"method": "r²SCAN", "program": "dft", "energy_above_hull_meV_per_atom": 18}, "notes_on_the_results": {"notes": ["By their coarse meshes of k-points, the list's energies can be several meV off.", "Spins are opposed in all of the Co–Co pairs at 3.92 Å and in none at 5.55 Å. The spins form alternating (110) layers, 2.8 Å apart.", "This is the lowest state found from five collinear starts. The list's distances and energies, per Co, are from rougher runs with fewer k-points, on the structure relaxed from parallel spins. With the two compared states relaxed and with the full k-points, this state lies 31 meV per Co below parallel spins. The list leaves out the state without moments, which lies at +127."]}}